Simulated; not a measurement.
{"title": "Selective deposition: a molecule's loss from a full layer of Hacac [acetylacetone (enol)] on bare Pt(111), by H₂ [hydrogen]", "notation": "A star marks what is bound to the surface. Where an atom or a bond is called the face's, it may be the layer's.", "scope": "Only a few sorts of loss were searched, and “the by-product” is whatever leaves the layer. The co-reactant has to react within the layer. Any that splits elsewhere on the metal and diffuses in is left out. No other isomer of what leaves was searched.", "series": [{"series": "Selective deposition: a molecule's loss from a layer of Hacac [acetylacetone (enol)] on each surface, by H₂ [hydrogen]", "what_changes": "the surface"}, {"series": "Selective deposition: a molecule's loss from a layer of each inhibitor on bare Pt(111), by H₂ [hydrogen]", "what_changes": "the inhibitor"}, {"series": "Selective deposition: a molecule's loss from a layer of Hacac [acetylacetone (enol)] on bare Pt(111), by each co-reactant", "what_changes": "the co-reactant"}], "method": {"slab": "The slab was cut from the bulk crystal, with 4 atomic layers. The lowest 2 are held at the bulk's places. Its pattern was then repeated in a wider cell. It carries a layer of C₅H₇O₂ from Hacac, held by C–Pt bonds (Hacac → C₅H₇O₂* + ½ H₂), with 4 in the cell, or 2.4 per nm². Learned potentials proposed that packing, and it's full by our own criterion. For each sort of loss up to three molecules were tried, from the half that the potential finds better held (or the nearest pairs, for a disulfide), and the easiest is given. A weaker one may go sooner, and the last ones later. For this record DFT relaxed all but the 50 held atoms of the slab's 156 (Pt₁₀₀C₂₀H₂₈O₈), in a periodic cell of 13.88 by 13.88 Å at 120° (1.67 nm²) that is 27.5 Å high.", "dft": "Plane-wave PAW DFT, with a cutoff of 570 eV (around which the plane waves fade out), a 2×2 mesh of k-points shifted from Γ by 0.5 and 0.5 of a step, Gaussian smearing of 0.2 eV and a dipole correction. Each gas is one molecule in a box, at the same cutoff. Structures were converged on r²SCAN+rVV10's own forces, to 0.03 eV/Å unless a doubt says otherwise, by our optimiser, in which a learned potential only chooses the next point. Each energy is then a single point with a search for lower electronic states, magnetic ones included. The values in optB88-vdW, rev-vdW-DF2 and RPBE are such single points on r²SCAN+rVV10's structures, and not those methods' own minima or saddles. RPBE has no dispersion term, so can put a state that dispersion binds, as it does a large adsorbed molecule, far too high.", "search_for_poses": "The bound state is the lowest unreacted one that the searches for reactions met, so only places near the reacting sites were tried.", "search_for_reactions": "The sorts of reaction were chosen by rule, from the molecule's groups and the face's sites. Each was searched with the potential PET-MAD (PET-MAD-S 1.6, learned from r²SCAN without spin), with D3(BJ) added, from many docked starts at a few sites of each kind, by climbing from half-made bonds and by driving them. DFT followed the likeliest paths of the likeliest sorts, going by their tops and by how firmly their products are held. A product is its own path's, and a lower one may lie at another site. A saddle has a negative curvature in DFT, and was followed down on both sides. No barrier was searched for between the gas, the bound state and a path's own start. A lower path, or another reaction altogether, may exist.", "warnings": "The optimiser's points go through the program's interface for dynamics, which can warn of a trajectory's energy whenever the search jumps to an unrelated structure. A real change of electronic state at a given structure shows against its single point, and is then listed as a doubt.", "states": "All of these are r²SCAN+rVV10's, unless a key names another method. An atom's number is its place in the cell, and a bonded neighbour is any atom within about 1.3 times the sum of the covalent radii, which at a saddle can be a mere contact. Energies count from the surface before the step, with any arriving gas far away. An imaginary wavenumber is from DFT's curvature along a direction that the optimiser's model gave, so its size is a lower limit. Where a molecule has no bound empty level, its LUMO is a state of its box. The dipole is the whole cell's, and is positive where its positive end is on top. Lists of vibrations hold the other atoms still, and so can give a smaller imaginary one. Positions are those of the molecule and the atoms that hold it, with the vacuum along +z."}, "known_errors": ["This method's transition states missed our check against measurements: r²SCAN+rVV10 put 18 of 19, mostly of small molecules on silicon and metals, lower against the gas than experiments do, and was off by 0.38 eV on average (76% of their mean size, or 3.7 decades in a rate at 250 °C), and rev-vdW-DF2 by 0.30 eV (59%). A second check judged r²SCAN+rVV10's mean errors by pass marks that we fixed beforehand. Its measurements are mostly of small molecules, and its desorptions mostly of weakly bound ones, near 200 K. The 55 free-energy barriers to desorption from metals were 22% off, mostly too high, which passes, but is no better than guessing one value for all (rev-vdW-DF2 was 30% off, mostly too low, and misses). Without Au and Ag r²SCAN+rVV10's error is 32%, which would miss. The 31 on bare oxides and graphite were 18% off, which passes (rev-vdW-DF2 was 29% off, and misses). The 20 prefactors of desorption were 1.5 decades off, mostly too high, which only just passes, but is no better than guessing one value for all. The 16 free-energy barriers to a first reaction on metals were 26% off, mostly too low, which misses (rev-vdW-DF2 was 26% off, mostly too low, and misses). The 14 free-energy barriers to a layer's decomposition on metals were 51% off, mostly too high, which misses, and is no better than guessing one value for all (rev-vdW-DF2 was 50% off, and misses). The worst was four times too high, in a perfect layer that left its fragments no free site, and 3 more layers gave no value. The 10 chances that a precursor reacts at a collision were 4.2 decades off, too high in 8, which misses, and is no better than guessing one value for all (rev-vdW-DF2 was 4.0 decades off, too high in 8, and misses). About half of those references are our estimates from the dose that saturates a face, whereas the calculation is for its best site. The 12 chances that H₂ or CH₄ reacts at a collision with a metal were 1.6 decades off, too high in 12, which passes (rev-vdW-DF2 was 1.0 decades off, too high in 10, and passes). The 43 full layers' densities were 27% off, which misses. On metals the outcome was right for 42 of 43 molecules that react on heating, and 18 of 27 that leave whole, which misses. Another 5 of its slowest cases hadn't ended. No rate was checked for a precursor of Mo, Ru or Hf, on a native oxide, or for any precursor on a layer.", "Outside the rates, energies are electronic ones, extrapolated to no smearing, with no zero-point, thermal or entropy terms and no spin–orbit coupling. They hold for this slab and coverage, and the slab's size wasn't varied for this case.", "The layer is one small, perfect patch, and its neighbours' rearranging adds noise to every energy. A molecule beside a gap, a step or an earlier loss may go much sooner. One that has made further bonds to the face or to its neighbours, which this layer leaves out, may go much later.", "These are calculated steps on ideal slabs, and no forecast of whether or where a film grows, even where the methods agree. A rule that we built on such steps called 22 of 50 published cases of selective deposition rightly (44%), where always saying “no selectivity” gets 25."], "doubts": ["Some of these results are doubtful; see the notes after them."], "binding": {"value": {"quantity": "adsorption energy, which is negative where it binds. With its sign turned it's the barrier to desorption, if none lies in the way of adsorption", "eV": {"r²SCAN+rVV10": -0.06, "optB88-vdW": -0.1, "rev-vdW-DF2": -0.07, "RPBE": 0.02}, "agreement": "The slab's 3 methods with dispersion agree on the sign, and span 0.04 eV, about a value near zero."}, "held_by": "no bond or hydrogen bond, going by distances", "shortest_distances_Å": {"its H to the face's H": 2.56}, "states": {"the surface alone": {"bonded_neighbours_Å": {"H123": "C115 1.09", "H150": "C143 1.09"}, "bader_charges_e": {"H123": 0.04, "H150": 0.05}, "work_function_eV": 4.16, "dipole_e_Å": 1.54}, "the free molecule": {"bonded_neighbours_Å": {"H157": "H158 0.74", "H158": "H157 0.74"}, "bader_charges_e": {"H157": 0.0, "H158": 0.0}, "homo_lumo_gap_eV": {"r²SCAN+rVV10": 10.91}}, "the bound molecule": {"bonded_neighbours_Å": {"H123": "C115 1.09", "H150": "C143 1.09", "H157": "H158 0.74", "H158": "H157 0.74"}, "bader_charges_e": {"H123": 0.04, "H150": 0.05, "H157": -0.01, "H158": 0.01, "sum over the atoms from the gas": 0.0}, "work_function_eV": 4.16, "dipole_e_Å": 1.54}}, "vibrations": {"method": "r²SCAN+rVV10, harmonic, with imaginary wavenumbers written as negative", "moving_atoms": "H2", "zero_point_energy_less_the_reactants_eV": 0.03, "wavenumbers_per_cm": [4398, 184, 136, 117, 76, -107]}, "positions_Å": "C115 -0.19 10.91 15.02; H123 -1.04 10.23 15.13; C143 -2.76 6.44 14.99; H150 -2.59 7.45 15.37; H157 -1.61 9.32 17.50; H158 -2.16 8.82 17.48"}, "reactions": [{"sort": "the group's replacement by the co-reactant", "equation": "C₅H₇O₂* + H₂ → Hacac + H*", "reacting_bonds": {"where_the_path's_search_began": "at a Pt atom bonded to one C and nine Pt, for the first molecule that was tried", "bonds_to_form": ["H158–C143"], "bonds_to_break": ["H157–H158"], "pairs_that_the_search_drew_together": ["H157–Pt90"], "bonds_free_to_break_or_stay": ["C143–Pt90", "C146–Pt94"]}, "outcome": "Three saddles were found on the path.", "doubts": ["Some of these results are doubtful; see the notes after them."], "values": [{"quantity": "barrier, from the bound molecule to the highest saddle", "eV": {"r²SCAN+rVV10": 0.32, "optB88-vdW": 0.54, "rev-vdW-DF2": 0.38, "RPBE": 0.57}, "agreement": "The slab's 3 methods with dispersion span 0.22 eV, or 69% of r²SCAN+rVV10's value."}, {"quantity": "energy of the highest saddle, from the reactants apart", "eV": {"r²SCAN+rVV10": 0.26, "optB88-vdW": 0.44, "rev-vdW-DF2": 0.31, "RPBE": 0.58}, "agreement": "The slab's 3 methods with dispersion agree on the sign, and span 0.18 eV, or 69% of r²SCAN+rVV10's value. RPBE, without dispersion, has the same sign as r²SCAN+rVV10."}, {"quantity": "largest rise to a saddle on the path itself, between the two states that give it in r²SCAN+rVV10", "definition": "The energy of saddle 3 less that of intermediate 2. It's the path's largest rise from a minimum to a later saddle.", "eV": {"r²SCAN+rVV10": 1.0, "optB88-vdW": 0.92, "rev-vdW-DF2": 0.91, "RPBE": 0.88}, "agreement": "The slab's 3 methods with dispersion span 0.09 eV, or 9% of r²SCAN+rVV10's value."}, {"quantity": "reaction energy with all the products on the surface, from the reactants apart", "eV": {"r²SCAN+rVV10": -0.49, "optB88-vdW": -0.4, "rev-vdW-DF2": -0.41, "RPBE": -0.31}, "agreement": "The slab's 3 methods with dispersion agree on the sign, and span 0.09 eV, or 18% of r²SCAN+rVV10's value. RPBE, without dispersion, has the same sign as r²SCAN+rVV10."}, {"quantity": "reaction energy with the by-product in the gas, from the reactants apart", "eV": {"r²SCAN+rVV10": 0.66, "optB88-vdW": 0.62, "rev-vdW-DF2": 0.44, "RPBE": -1.39}, "agreement": "The slab's 3 methods with dispersion agree on the sign, and span 0.22 eV, or 33% of r²SCAN+rVV10's value. RPBE, without dispersion, has the opposite sign to r²SCAN+rVV10."}, {"quantity": "desorption energy of the by-product, which includes the surface's relaxation afterwards, with no barrier searched for", "eV": {"r²SCAN+rVV10": 1.15, "optB88-vdW": 1.02, "rev-vdW-DF2": 0.85, "RPBE": -1.08}, "agreement": "The slab's 3 methods with dispersion agree on the sign, and span 0.30 eV, or 26% of r²SCAN+rVV10's value. RPBE, without dispersion, has the opposite sign to r²SCAN+rVV10."}], "states": [{"state": "the path's start", "is": "a minimum", "energy_eV": -0.06, "lengths_Å": {"H158–C143": 3.5, "H157–H158": 0.74, "H157–Pt90": 5.57, "C143–Pt90": 2.1, "C146–Pt94": 2.17}, "bonded_neighbours_Å": {"Pt90": "C143 2.10, 9 Pt at 2.75 to 2.86", "Pt94": "C146 2.17, 9 Pt at 2.75 to 2.92", "C143": "H151 1.08, H150 1.09, C144 1.44, Pt90 2.10", "C146": "H152 1.09, C144 1.45, C147 1.47, Pt94 2.17", "H157": "H158 0.74", "H158": "H157 0.74"}, "bader_charges_e": {"Pt90": 0.07, "Pt94": 0.05, "C143": -0.04, "C146": -0.09, "H157": -0.01, "H158": 0.01, "sum over the atoms from the gas": 0.0}, "work_function_eV": 4.16, "dipole_e_Å": 1.54}, {"state": "saddle 1", "is": "a saddle", "energy_eV": 0.26, "lengths_Å": {"H158–C143": 2.78, "H157–H158": 0.77, "H157–Pt90": 3.62, "C143–Pt90": 2.09, "C146–Pt94": 2.17}, "angles_deg": {"H157–H158–C143": 87, "Pt90–C143–H158": 83}, "imaginary_wavenumber_per_cm": 195, "bonded_neighbours_Å": {"Pt90": "C143 2.09, 9 Pt at 2.76 to 2.88", "Pt94": "C146 2.17, 9 Pt at 2.72 to 2.92", "C143": "H150 1.09, H151 1.09, C144 1.44, Pt90 2.09", "C146": "H152 1.09, C144 1.44, C147 1.47, Pt94 2.17", "H157": "H158 0.77", "H158": "H157 0.77"}, "bader_charges_e": {"Pt90": 0.07, "Pt94": 0.05, "C143": -0.04, "C146": -0.09, "H157": 0.04, "H158": -0.03}, "work_function_eV": 4.23, "dipole_e_Å": 1.48}, {"state": "intermediate 1", "is": "a minimum", "energy_eV": -0.81, "lengths_Å": {"H158–C143": 2.95, "H157–H158": 2.24, "H157–Pt90": 3.37, "C143–Pt90": 2.1, "C146–Pt94": 2.18}, "bonded_neighbours_Å": {"Pt90": "C143 2.10, 9 Pt at 2.77 to 2.88", "Pt94": "C146 2.18, 9 Pt at 2.72 to 2.92", "C143": "H151 1.09, H150 1.09, C144 1.44, Pt90 2.10", "C146": "H152 1.09, C144 1.44, C147 1.47, Pt94 2.18", "H157": "Pt98 1.81, Pt85 1.85, Pt100 1.87", "H158": "Pt100 1.54"}, "bader_charges_e": {"Pt90": 0.08, "Pt94": 0.05, "C143": -0.04, "C146": -0.09, "H157": -0.05, "H158": 0.02}, "work_function_eV": 4.2, "dipole_e_Å": 1.5, "other_bonds_since_the_reactants": "Pt85–H157, Pt98–H157, Pt100–H157 and Pt100–H158 formed"}, {"state": "saddle 2", "is": "a saddle", "energy_eV": -0.74, "lengths_Å": {"H158–C143": 2.9, "H157–H158": 2.68, "H157–Pt90": 3.36, "C143–Pt90": 2.1, "C146–Pt94": 2.17}, "angles_deg": {"H157–H158–C143": 80, "Pt90–C143–H158": 71}, "imaginary_wavenumber_per_cm": 451, "bonded_neighbours_Å": {"Pt90": "C143 2.10, 9 Pt at 2.78 to 2.88", "Pt94": "C146 2.17, 9 Pt at 2.72 to 2.92", "C143": "H151 1.09, H150 1.09, C144 1.44, Pt90 2.10", "C146": "H152 1.09, C144 1.44, C147 1.47, Pt94 2.17", "H157": "Pt98 1.83, Pt85 1.85, Pt100 1.88", "H158": "Pt100 1.58"}, "bader_charges_e": {"Pt90": 0.08, "Pt94": 0.05, "C143": -0.04, "C146": -0.09, "H157": -0.06, "H158": -0.01}, "work_function_eV": 4.19, "dipole_e_Å": 1.51, "other_bonds_since_the_reactants": "Pt85–H157, Pt98–H157, Pt100–H157 and Pt100–H158 formed"}, {"state": "intermediate 2", "is": "a minimum", "energy_eV": -0.83, "lengths_Å": {"H158–C143": 2.87, "H157–H158": 3.02, "H157–Pt90": 3.37, "C143–Pt90": 2.1, "C146–Pt94": 2.17}, "bonded_neighbours_Å": {"Pt90": "C143 2.10, 9 Pt at 2.77 to 2.88", "Pt94": "C146 2.17, 9 Pt at 2.72 to 2.92", "C143": "H151 1.08, H150 1.09, C144 1.44, Pt90 2.10", "C146": "H152 1.09, C144 1.44, C147 1.47, Pt94 2.17", "H157": "Pt98 1.83, Pt85 1.85, Pt100 1.87", "H158": "Pt86 1.74, Pt100 1.74"}, "bader_charges_e": {"Pt90": 0.08, "Pt94": 0.06, "C143": -0.04, "C146": -0.09, "H157": -0.06, "H158": -0.04}, "work_function_eV": 4.18, "dipole_e_Å": 1.52, "other_bonds_since_the_reactants": "Pt85–H157, Pt86–H158, Pt98–H157, Pt100–H157 and Pt100–H158 formed"}, {"state": "saddle 3", "is": "a saddle", "energy_eV": 0.18, "lengths_Å": {"H158–C143": 1.42, "H157–H158": 3.17, "H157–Pt90": 3.35, "C143–Pt90": 2.34, "C146–Pt94": 2.19}, "angles_deg": {"H157–H158–C143": 96, "Pt90–C143–H158": 46}, "imaginary_wavenumber_per_cm": 895, "bonded_neighbours_Å": {"Pt90": "H158 1.69, C143 2.34, 9 Pt at 2.76 to 2.87", "Pt94": "C146 2.19, 9 Pt at 2.72 to 2.93", "C143": "H151 1.08, H150 1.09, C144 1.44, Pt90 2.34", "C146": "H152 1.09, C144 1.44, C147 1.47, Pt94 2.19", "H157": "Pt98 1.83, Pt85 1.85, Pt100 1.86", "H158": "Pt90 1.69"}, "bader_charges_e": {"Pt90": 0.02, "Pt94": 0.04, "C143": -0.1, "C146": -0.08, "H157": -0.07, "H158": 0.1}, "work_function_eV": 4.09, "dipole_e_Å": 1.61, "other_bonds_since_the_reactants": "Pt85–H157, Pt98–H157 and Pt100–H157 formed"}, {"state": "the path's end", "is": "a minimum", "energy_eV": -0.49, "lengths_Å": {"H158–C143": 1.09, "H157–H158": 4.65, "H157–Pt90": 3.37, "C143–Pt90": 3.25, "C146–Pt94": 2.26}, "bonded_neighbours_Å": {"Pt90": "9 Pt at 2.74 to 2.79", "Pt94": "C146 2.26, 9 Pt at 2.75 to 2.95", "C143": "H158 1.09, H151 1.09, H150 1.10, C144 1.48", "C146": "H152 1.09, C144 1.42, C147 1.47, Pt94 2.26", "H157": "Pt98 1.83, Pt100 1.84, Pt85 1.87", "H158": "C143 1.09"}, "bader_charges_e": {"Pt90": -0.07, "Pt94": 0.03, "C143": 0.03, "C146": -0.08, "H157": -0.06, "H158": 0.04}, "work_function_eV": 4.08, "dipole_e_Å": 1.61, "other_bonds_since_the_reactants": "Pt85–H157, Pt98–H157 and Pt100–H157 formed"}, {"state": "the surface after the step", "is": "a minimum", "lengths_Å": {"H157–Pt90": 3.39}, "bonded_neighbours_Å": {"Pt90": "9 Pt at 2.72 to 2.83", "Pt94": "9 Pt at 2.72 to 2.81", "H157": "Pt98 1.83, Pt100 1.84, Pt85 1.87"}, "bader_charges_e": {"Pt90": -0.06, "Pt94": -0.06, "H157": -0.06}, "work_function_eV": 4.35, "dipole_e_Å": 1.36, "other_bonds_since_the_reactants": "Pt85–H157, Pt98–H157 and Pt100–H157 formed"}, {"state": "the leaving gas", "is": "a molecule of C₅H₈O₂", "lengths_Å": {"H158–C143": 1.09}, "bonded_neighbours_Å": {"C143": "H151 1.09, H150 1.09, H158 1.09, C144 1.49", "C146": "H152 1.08, C144 1.37, C147 1.43", "H158": "C143 1.09"}, "bader_charges_e": {"C143": 0.04, "C146": -0.05, "H158": 0.03}, "homo_lumo_gap_eV": {"r²SCAN+rVV10": 4.08}}], "vibrations_at_its_top": {"method": "r²SCAN+rVV10, harmonic, with imaginary wavenumbers written as negative", "moving_atoms": "C5H9O3", "zero_point_energy_less_the_reactants_eV": 0.08, "wavenumbers_per_cm": [3952, 3167, 3134, 3093, 3082, 3046, 2961, 2784, 1649, 1564, 1457, 1450, 1439, 1419, 1380, 1351, 1240, 1187, 1076, 1038, 1031, 1018, 987, 985, 968, 928, 878, 747, 677, 665, 585, 572, 533, 494, 474, 435, 400, 396, 380, 312, 272, 246, 198, 182, 162, 136, 124, 114, 88, 51, -218]}, "positions_Å": {"saddle 1": "Pt90 -2.74 6.40 12.89; Pt94 -1.40 3.94 12.96; C143 -2.55 6.33 14.97; C144 -1.58 5.30 15.26; O145 -0.42 5.68 15.75; C146 -1.86 3.91 15.08; C147 -1.02 2.96 15.84; C148 -1.66 1.67 16.24; O149 0.12 3.27 16.22; H150 -2.23 7.30 15.35; H151 -3.55 6.05 15.30; H152 -2.92 3.67 15.09; H153 -2.09 1.17 15.37; H154 -0.94 1.02 16.74; H155 -2.48 1.89 16.93; H156 0.09 4.82 15.94; H157 -4.04 8.73 15.32; H158 -3.53 8.93 14.79", "the surface after the step": "Pt85 -5.47 6.37 12.77; Pt90 -2.72 6.37 12.78; Pt94 -1.37 3.98 12.79; Pt98 -6.97 8.82 12.80; Pt100 -4.10 8.81 12.82; H157 -5.55 8.03 13.64"}, "notes_on_the_results": {"doubts": ["At saddle 1 none of the step's own bonds is clearly forming or breaking: each is either well beyond a bond's length or little changed by the unstable mode, in which H157 moves most. So it's either a very loose saddle or that of another motion on the way, such as a group's turning. Values that rest on it are this path's, and a better path may lie lower."]}}], "rates": {"about": "Rates are by transition-state theory, from each named method's energies on r²SCAN+rVV10's structures, with a value for each temperature. The spread is the range of the methods' logarithms. rev-vdW-DF2 and optB88-vdW are close kin, so their agreement shows little. Gases are ideal, with their translation, rigid rotation, symmetry number and spin. Calculated vibrations are r²SCAN+rVV10's harmonic ones, of the whole molecule and of the surface's light atoms that it engages. A small imaginary one counts as real, and any under 50 cm⁻¹ is raised to that. Every site is taken to cover 0.2 nm², to match the calculated one, to ignore its neighbours and to trap each molecule that strikes it while it's empty. Desorption follows from that by detailed balance. “At once” marks a constant over kT/h, about 10¹³ s⁻¹, where this theory fails and no spread is given. A reaction's rate is how fast an unreacted site is converted for good, if that were its only reaction. A layer's group that leaves as a molecule counts as lost only once it's in the gas. The rate includes the wait for a molecule, so it can't exceed the collisions, and methods that all reach that limit may still differ on the barrier. Tunnelling, other conformers and a weakly bound molecule's free gliding are left out, so the spread isn't the whole error. These are single steps on an ideal face, and not rates of growth.", "celsius": [150, 250, 350, 450], "gas_pressure_Pa": 10, "log10_collisions_with_a_site_per_second": [5.3, 5.2, 5.2, 5.1], "the_whole_molecule": {"vibrations": "calculated", "entropy_of_adsorption_J_per_mol_K_at_250_C_and_1_bar": -59, "desorption": {"log10_prefactor_per_second_at_250_C": 12.0, "arrhenius_activation_energy_eV_at_250_C": {"optB88-vdW": 0.01}, "log10_rate_constant_per_second": {"r²SCAN+rVV10": [12.3, 12.3, 12.2, 12.2], "rev-vdW-DF2": [12.2, 12.2, 12.2, 12.1], "optB88-vdW": [11.9, 12.0, 12.0, 11.9], "spread": [0.4, 0.3, 0.2, 0.3]}}, "log10_share_of_sites_taken_if_it_did_not_react": {"r²SCAN+rVV10": [-7.1, -7.1, -7.1, -7.1], "rev-vdW-DF2": [-7.0, -7.0, -7.0, -7.0], "optB88-vdW": [-6.7, -6.8, -6.8, -6.8], "spread": [0.4, 0.3, 0.3, 0.3]}}, "reactions": [{"equation": "C₅H₇O₂* + H₂ → Hacac + H*", "vibrations": "calculated", "over_its_transition_state_from_the_bound_molecule": {"log10_prefactor_per_second_at_250_C": 10.5, "arrhenius_activation_energy_eV_at_250_C": {"r²SCAN+rVV10": 0.32, "rev-vdW-DF2": 0.38, "optB88-vdW": 0.53}, "log10_rate_constant_per_second": {"r²SCAN+rVV10": [6.7, 7.4, 7.9, 8.3], "rev-vdW-DF2": [6.0, 6.9, 7.5, 7.9], "optB88-vdW": [4.1, 5.4, 6.2, 6.8], "spread": [2.6, 2.0, 1.7, 1.5]}}, "log10_reverse_rate_constant_per_second": {"r²SCAN+rVV10": [4.2, 5.8, 6.9, 7.8], "rev-vdW-DF2": [4.6, 6.1, 7.2, 8.0], "optB88-vdW": [3.1, 4.9, 6.2, 7.1], "spread": [1.5, 1.2, 1.0, 0.9]}, "desorption_of_its_by_product": {"log10_prefactor_per_second_at_250_C": 18.2, "arrhenius_activation_energy_eV_at_250_C": {"r²SCAN+rVV10": 1.08, "rev-vdW-DF2": 0.77, "optB88-vdW": 0.95}, "log10_rate_constant_per_second": {"r²SCAN+rVV10": [5.3, 7.8, 9.4, 10.6], "rev-vdW-DF2": [8.9, 10.7, 11.9, 12.7], "optB88-vdW": [6.9, 9.0, 10.5, 11.5], "spread": [3.6, 2.9, 2.5, 2.1]}}, "log10_chance_that_a_colliding_molecule_reacts_before_it_leaves": {"r²SCAN+rVV10": [-5.7, -4.9, -4.3, -3.9], "rev-vdW-DF2": [-6.2, -5.3, -4.7, -4.3], "optB88-vdW": [-7.8, -6.6, -5.8, -5.2], "spread": [2.1, 1.7, 1.5, 1.3]}, "log10_rate_per_site_per_second": {"r²SCAN+rVV10": [-0.5, 0.3, 0.8, 1.2], "rev-vdW-DF2": [-1.0, -0.1, 0.5, 0.9], "optB88-vdW": [-2.5, -1.4, -0.6, 0.0], "spread": [2.0, 1.7, 1.4, 1.2]}}]}, "notes_on_the_results": {"doubts": ["The layer is crowded, in that its weakest molecule gains 0.4 eV less than a lone one in r²SCAN+rVV10. Any one molecule's loss can relieve that, so a fast loss may only thin the layer."]}, "run_times": ["r²SCAN+rVV10 relaxation, with the learned potential PET-MAD choosing the steps, 6 runs (143 to 158 atoms): 219 to 1,949 s each on 16 vCPUs (AMD EPYC, Intel Xeon).", "r²SCAN+rVV10 single point, with a search for lower electronic states, 13 runs (143 to 158 atoms): 2,269 to 5,954 s each on 16 vCPUs (AMD EPYC, Intel Xeon).", "r²SCAN+rVV10 relaxation of a molecule in the DFT code, with the learned potential PET-MAD choosing the steps, 2 runs (2 to 15 atoms): 11 to 97 s each on 8 vCPUs (AMD EPYC, Intel Xeon).", "r²SCAN+rVV10 single point of a molecule in the DFT code, with a search for lower electronic states, 2 runs (2 to 15 atoms): 14 to 126 s each on 8 vCPUs (AMD EPYC, Intel Xeon).", "search for the step's paths with the learned potential PET-MAD and D3(BJ) (158 atoms): 5,529 s on 32 vCPUs (AMD EPYC).", "r²SCAN+rVV10 search for saddles and their ends in the DFT code, with the learned potential PET-MAD choosing the steps, 3 runs (158 atoms): 7,522 to 15,406 s each on 16 vCPUs (AMD EPYC, Intel Xeon).", "anneals by molecular dynamics, and relaxations with a learned potential, and not DFT (143 atoms): 56 s on one shared H100.", "rev-vdW-DF2 single point of a molecule in the DFT code, with a search for lower electronic states, 2 runs (2 to 15 atoms): 11 to 80 s each on 8 vCPUs (AMD EPYC, Intel Xeon).", "optB88-vdW single point of a molecule in the DFT code, with a search for lower electronic states, 2 runs (2 to 15 atoms): 9 to 94 s each on 8 vCPUs (AMD EPYC, Intel Xeon).", "RPBE single point of a molecule in the DFT code, with a search for lower electronic states, 2 runs (2 to 15 atoms): 6 to 47 s each on 8 vCPUs (AMD EPYC, Intel Xeon).", "rev-vdW-DF2 single point, with a search for lower electronic states (156 atoms): 3,230 s on 16 vCPUs (Intel Xeon).", "optB88-vdW single point, with a search for lower electronic states (156 atoms): 1,289 s on 16 vCPUs (Intel Xeon).", "RPBE single point, with a search for lower electronic states (156 atoms): 859 s on 16 vCPUs (AMD EPYC).", "rev-vdW-DF2 single points on 8 structures in the DFT code, with a search for lower electronic states (158 atoms): 7,877 s on 16 vCPUs (AMD EPYC).", "optB88-vdW single points on 8 structures in the DFT code, with a search for lower electronic states (158 atoms): 7,925 s on 16 vCPUs (AMD EPYC).", "RPBE single points on 8 structures in the DFT code, with a search for lower electronic states (158 atoms): 10,382 s on 16 vCPUs (Intel Xeon).", "r²SCAN+rVV10 force constants by finite differences in the DFT code, 9 runs (143 to 158 atoms): 656 to 14,139 s each on 16 vCPUs (AMD EPYC, Intel Xeon).", "r²SCAN+rVV10 force constants by finite differences in the DFT code, 2 runs (2 to 15 atoms): 23 to 425 s each on 8 vCPUs (AMD EPYC)."]}